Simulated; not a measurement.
{"material": "amorphous Al₇₉Y₂₁ oxide", "nominal_atomic_percent": {"Al": 31.6, "O": 60.0, "Y": 8.4}, "how_its_cells_were_made": "The learned potential PET-MAD-S 1.6 cooled 6 melts of about 100 atoms (starting temperature 3400 to 4100 K) at 74 to 90 K/ps, with its pressure corrected to DFT's, to 45% of their starting temperature, and then to 300 K in a few ps. VASP, in r²SCAN+rVV10 without spin, then relaxed each glass's atoms and volume at 0 K. Springs kept the hot anions from pairing. So fast a quench leaves more disorder than a real glass has, and the composition may really crystallise or unmix.", "cell": "Number 4 of 6. One cell's values scatter about the glass's.", "atoms_in_the_cell": {"Al": 31, "O": 60, "Y": 9}, "structure": {"method": "A learned potential's quench, last relaxed in r²SCAN+rVV10 by our DFT code.", "cubic_cell_side_angstrom": 10.429, "positions_angstrom": {"Al": [[3.89, 10.11, 5.15], [8.58, 3.28, 2.78], [0.16, 5.94, 6.88], [6.33, 4.67, 6.95], [9.94, 0.47, 1.93], [5.26, 4.84, 9.52], [8.38, 7.31, 5.48], [0.99, 7.47, 4.33], [8.45, 4.78, 8.61], [1.27, 0.35, 4.9], [2.91, 5.81, 2.72], [1.09, 4.0, 9.28], [3.15, 2.46, 3.31], [4.74, 4.96, 4.85], [1.1, 3.66, 2.02], [9.23, 2.85, 10.4], [0.41, 9.81, 9.75], [3.4, 4.74, 7.5], [4.3, 7.52, 7.2], [8.09, 10.24, 10.37], [6.58, 1.95, 5.13], [1.66, 4.5, 5.2], [2.31, 6.86, 9.2], [7.95, 8.25, 2.33], [6.12, 1.98, 9.74], [8.61, 4.27, 5.52], [5.07, 7.78, 3.33], [7.41, 5.41, 1.07], [9.06, 8.21, 8.35], [5.3, 3.72, 1.96], [1.79, 9.48, 7.54]], "O": [[5.9, 3.68, 5.43], [3.96, 10.11, 0.97], [0.03, 0.92, 6.04], [2.49, 3.27, 8.51], [7.98, 3.77, 7.09], [7.72, 2.57, 9.38], [4.41, 9.39, 3.63], [8.33, 6.74, 1.62], [4.11, 4.51, 3.1], [3.7, 7.3, 2.3], [4.67, 5.85, 6.58], [4.91, 2.22, 2.85], [6.2, 8.4, 2.04], [5.14, 3.24, 0.18], [3.74, 5.77, 9.05], [7.67, 5.75, 5.64], [9.26, 6.36, 7.98], [9.96, 8.26, 10.04], [0.01, 0.3, 3.56], [5.17, 8.14, 8.59], [0.93, 0.0, 0.98], [9.03, 2.0, 1.62], [2.49, 2.46, 1.69], [6.62, 0.67, 0.37], [1.01, 5.74, 9.42], [8.24, 2.94, 4.46], [1.83, 5.44, 6.93], [2.46, 7.93, 0.11], [8.66, 4.71, 0.0], [7.05, 4.03, 2.16], [7.12, 0.73, 3.9], [1.77, 9.0, 4.67], [6.74, 5.38, 8.59], [7.52, 1.06, 6.5], [2.57, 7.87, 7.7], [2.1, 6.05, 4.32], [9.51, 0.72, 9.71], [4.99, 3.78, 7.97], [7.69, 9.17, 9.08], [4.99, 1.08, 8.7], [1.66, 3.4, 3.8], [3.3, 3.86, 5.76], [0.08, 9.18, 7.84], [5.07, 1.0, 5.65], [9.96, 3.62, 8.55], [5.71, 5.72, 0.62], [9.91, 4.36, 2.49], [0.68, 7.68, 2.63], [1.89, 0.08, 8.98], [8.09, 8.58, 6.67], [5.46, 6.41, 4.2], [10.33, 4.51, 5.76], [4.71, 8.82, 6.12], [0.56, 3.14, 0.3], [2.6, 0.15, 6.42], [8.24, 8.29, 4.03], [10.21, 7.13, 5.57], [8.6, 9.73, 1.59], [2.77, 0.9, 4.07], [1.85, 5.2, 1.54]], "Y": [[5.72, 0.26, 2.34], [0.03, 6.46, 0.94], [3.79, 2.0, 7.09], [8.73, 10.27, 4.99], [4.7, 7.98, 0.24], [9.22, 1.77, 7.62], [6.2, 9.79, 7.48], [2.96, 1.33, 10.38], [2.32, 9.2, 2.27]]}}, "density": {"method": "The volume that VASP's r²SCAN+rVV10 gave after the learned potential's quench.", "known_error": "It was 4% from the measured density (root mean square) in 45 oxide glasses and dense films.", "g_per_cm3": 3.8}, "thermal_conductivity": {"method": "Calculated by the harmonic theory of Allen and Feldman, in r²SCAN+rVV10 without spin, by our plane-wave PAW DFT code. That relaxed the cell's atoms again at its volume, to 0.003 eV/Å, and found its force constants by perturbation theory, at 500 eV and Γ. They were interpolated to 4×4×4 wavevectors, with the long-ranged forces of the Born charges. A mode's diffusivity sums its couplings to the others by the heat flux, and we gave that sum's delta function a Gaussian's standard deviation of 1.4 meV, which is four spacings of the lower half of the modes. The modes have Bose–Einstein statistics, and the structure is frozen at every temperature. Anharmonicity, the long free paths of sound waves, any electrons' heat and a film's interfaces are left out.", "known_error": "It usually reads low, and it failed its check on films. For about 55 bulk oxide glasses at room temperature, it gave a median 0.8 of the measured value, and 0.65 to 1.1 for eight in ten. About a quarter of those were measured as diffusivities, which we multiplied by our own heat capacities. For 19 oxide and nitride films the median was 0.8 too, but that range was 0.5 to 1.6, and it predicted the changes between one laboratory's films no better than assuming none. In–Zn and In–Ga–Zn oxides read 0.45 to 0.75, and no oxide of Hf or Zr could be checked. Other temperatures are nearly unchecked, and the cold values can be much lower still, as Si₃N₄'s was at 100 K.", "at_300_k_w_per_m_k": 1.23, "along_x_y_and_z_at_300_k_w_per_m_k": [1.3, 1.11, 1.28], "by_temperature_w_per_m_k": {"100 K": 0.506, "150 K": 0.773, "200 K": 0.975, "250 K": 1.12, "300 K": 1.23, "400 K": 1.37, "500 K": 1.45, "600 K": 1.49}}, "dielectric_response": {"method": "Perturbation theory in r²SCAN+rVV10 by our DFT code, on a shifted 2×2×2 mesh, with the ions' part from the harmonic modes at Γ. One soft mode can dominate that part in a cell.", "known_error": "These weren't themselves checked against measurements. In 356 oxide cells both constants were a median 2% above those of a method in VASP, whose static constant erred by about 25% against measured oxides. That one was 1.6 to 1.8 times too high for five of nine films with much La or Zr, and only 0.4 to 0.6 of the four highest measured constants, those of Nb₂O₅, SrTa₂O₆, LaLuO₃ and a bismuth borate.", "electronic_dielectric_constant": 3.13, "static_dielectric_constant": 12.4, "mean_born_charges_e": {"Al": 2.79, "O": -1.99, "Y": 3.64}}, "run_times": ["r²SCAN+rVV10 relaxation, perturbation theory with a field and Allen–Feldman sums in our DFT code (100 atoms): 356 s on 16 vCPUs (AMD EPYC)."]}